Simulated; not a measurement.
{"formula": "NaVMoO6", "space_group": "Cm", "property": "electric field gradients and quadrupole couplings", "method": {"name": "r²SCAN", "program": "dft", "known_error": "In our tests on 74 crystals, 83 quadrupole couplings of various elements lay typically 10% from the measured ones, and within 25% four times in five, though small ones can be far off."}, "notes": ["The gradients are for atoms at rest. Vzz is the tensor's principal value of largest size. A coupling is the size of eQVzz/h, for the isotope's tabulated quadrupole moment Q (Stone, IAEA, INDC(NDS)-0833, 2021). A site's number counts its element's sites in the structure's order.", "The remaining notes are on the crystal's structure and ground state.", "In a chromate or an alkali metal's vanadate, the gap in r²SCAN can be too wide, as four were by 15 to 23% in our tests."], "caution": "Some of these results are doubtful; see the notes after them.", "values": {"sites": {"Na": {"Vzz_1e21_V_per_m2": -0.72, "asymmetry": 0.99, "isotope": "23Na", "quadrupole_coupling_size_MHz": 1.8, "highest_NQR_line_MHz": 1.04}, "V": {"Vzz_1e21_V_per_m2": -3.97, "asymmetry": 0.69, "isotope": "51V", "quadrupole_coupling_size_MHz": 4.99, "highest_NQR_line_MHz": 1.02}, "Mo": {"Vzz_1e21_V_per_m2": -7.36, "asymmetry": 0.81, "isotope": "95Mo", "quadrupole_coupling_size_MHz": 3.92, "highest_NQR_line_MHz": 1.07}, "O1": {"Vzz_1e21_V_per_m2": -3.55, "asymmetry": 0.59, "isotope": "17O", "quadrupole_coupling_size_MHz": 2.2, "highest_NQR_line_MHz": 0.622}, "O2": {"Vzz_1e21_V_per_m2": 6.04, "asymmetry": 0.59, "isotope": "17O", "quadrupole_coupling_size_MHz": 3.74, "highest_NQR_line_MHz": 1.06}, "O3": {"Vzz_1e21_V_per_m2": -2.2, "asymmetry": 0.8, "isotope": "17O", "quadrupole_coupling_size_MHz": 1.36, "highest_NQR_line_MHz": 0.372}, "O4": {"Vzz_1e21_V_per_m2": 4.03, "asymmetry": 0.28, "isotope": "17O", "quadrupole_coupling_size_MHz": 2.49, "highest_NQR_line_MHz": 0.736}, "O5": {"Vzz_1e21_V_per_m2": -5.55, "asymmetry": 0.86, "isotope": "17O", "quadrupole_coupling_size_MHz": 3.43, "highest_NQR_line_MHz": 0.93}, "O6": {"Vzz_1e21_V_per_m2": 5.52, "asymmetry": 0.43, "isotope": "17O", "quadrupole_coupling_size_MHz": 3.42, "highest_NQR_line_MHz": 0.992}}}, "structure": {"cell": {"a": 9.442, "b": 3.645, "c": 7.236, "beta": 111.58}, "sites": [["Na", "2a", 0, 0, 0], ["V", "2a", 0.1964, 0, 0.6661], ["Mo", "2a", 0.8253, 0, 0.3858], ["O", "2a", 0.0303, 0, 0.6964], ["O", "2a", 0.3187, 0, 0.4658], ["O", "2a", 0.3257, 0, 0.8871], ["O", "2a", 0.6753, 0, 0.1629], ["O", "2a", 0.707, 0, 0.5875], ["O", "2a", 0.9815, 0, 0.3162]], "relaxed_in": "r²SCAN", "starting_structure": "a calculated one from the Materials Project"}, "ground_state": {"method": "r²SCAN", "program": "dft", "energy_above_hull_meV_per_atom": 9, "magnetic_order": "none"}, "notes_on_the_results": {"notes": ["Where the asymmetry is near 1, Vzz's sign and axis say little.", "The remaining notes are on the crystal's structure and ground state.", "The crystal lies 9 meV per atom above another structure of this formula, one from our own calculations in space group P-1."]}, "run_times": {"this_property": ["r²SCAN single point with electric field gradients (9 atoms, 375 k-points): 51 s on 4 vCPUs (Intel Xeon)."]}}